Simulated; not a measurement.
{"formula": "VBO3", "space_group": "R-3c", "property": "magnetic ordering temperature, exchange couplings and magnons", "method": {"name": "r²SCAN+U (U = 1 eV on V) fit to collinear orders' energies, with a classical Monte Carlo", "program": "The DFT code and UppASD 6.0.2", "known_error": "On oxides and fluorides with a U it was mostly too low, and came within a quarter of the measured ordering temperature for 7 of 9 in our first test but only 1 of 11 in a second, where it gave 0.1 to 2 times the measured one, and it was far too high for a ferromagnetic iodide."}, "notes": ["The couplings are from the energies of collinear orders, with the relaxed crystal held. 12 runs were made, in cells of up to 20 atoms. The k-meshes have 50 to 100 points.", "The Curie–Weiss temperature is much rougher than an ordering temperature, and can have the wrong sign where couplings compete.", "A coupling's neighbours are the number of such pairs that an atom of its first site has, on average.", "With the same couplings, quantum spins S would have mean-field and Curie–Weiss temperatures (S + 1)/S times as large as these classical ones.", "With a U the couplings and magnons may still be too strong. Classical spins order too low, which can hide that in the temperature.", "The remaining notes are on the crystal's structure and ground state.", "The measured crystal that matches it was made under high pressure, and may be only metastable at normal pressure.", "In our tests on oxides, the gap in r²SCAN with a U missed measured ones by 0.5 eV on average, and was about as often too wide as too narrow.", "r²SCAN+U can choose the wrong magnetic order, or give one to a crystal that really has none."], "structure": {"cell": {"a": 4.628, "c": 14.55}, "sites": [["V", "6b", 0, 0, 0], ["B", "6a", 0, 0, 0.25], ["O", "18e", 0.2976, 0, 0.25]], "relaxed_in": "r²SCAN+U (U = 1 eV on V)", "starting_structure": "a measured one from the Crystallography Open Database"}, "values": {"curie_temperature_K": 57, "mean_field_temperature_K": 79, "curie_weiss_temperature_K": 79, "model_keeps_the_order": true, "magnon_bandwidth_meV": 43, "spin_wave_stiffness_meV_Å2": 43, "exchange_stiffness_pJ_per_m": 0.77, "mean_spins_with_what_they_induce_μB": {"V": 2.0}, "chief_couplings": [{"pair": "V–V", "distance_Å": 3.61, "neighbours": 6, "J_meV": 3.45}, {"pair": "V–V", "distance_Å": 4.63, "neighbours": 6, "J_meV": -0.19}, {"pair": "V–V", "distance_Å": 5.87, "neighbours": 6, "J_meV": 0.17}, {"pair": "V–V", "distance_Å": 7.22, "neighbours": 6, "J_meV": -0.05}]}, "measured": ["The measured magnetic order is ferromagnetic, at 4.2 K, from magnetisation curves, on a single crystal (Balaev et al., 2003).", "The measured Curie temperature is about 32 K (quoted by Balaev et al., 2003).", "A real order can be non-collinear, or repeat over a longer distance than any of the few arrangements that are calculated.", "Measured: Curie temperature 32.5 K (calcite type)."], "ground_state": {"method": "r²SCAN+U", "program": "dft", "energy_above_hull_meV_per_atom": 0, "magnetic_order": "ferromagnetic"}, "notes_on_the_results": {"notes": ["They are fitted to E = −Σ J e·e over pairs of unit vectors, so a positive J favours parallel spins. There are 5 couplings, out to 7.2 Å, which take in those of longer bonds. Of the couplings, 1 is too small to tell from none, and taken as none. The fit misses the energies by 0.02 meV per spin, where those energies span 22 meV per spin.", "All of one atom's couplings add up to: V +20.3 meV.", "In the model this order is stable against every small turn, so no spiral, canting or other order lies lower.", "The magnons are from linear spin-wave theory without anisotropy. Their stiffness is the geometric mean of three principal values that run from 36 to 61 meV Å²."]}, "run_times": {"this_property": ["r²SCAN+U single point, 10 runs (spin-polarised): from 9 s (10 atoms, 100 k-points) to 80 s (20 atoms, 50 k-points) on 4 vCPUs, summing to 5.2 min.", "r²SCAN+U single point, 2 runs (20 atoms, spin-polarised): 9 s (50 k-points) and 15 s (60 k-points) on 16 vCPUs (Intel Xeon).", "UppASD, classical Heisenberg Monte Carlo temperature scan with the model's ground state and spin waves (2 spins and 24 couplings per cell, supercells of some thousands of spins): 39 s on 16 vCPUs (AMD EPYC).", "Together these used 38 vCPU-minutes."]}}